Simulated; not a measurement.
{"formula": "K3Mg2US6", "space_group": "C2/m", "property": "orbital make-up of the electronic states", "method": {"name": "r²SCAN, with Löwdin's projections of the states", "program": "our DFT code", "known_error": "In our tests on 61 crystals, our DFT code and VASP agreed within 0.05 eV on a centre and 1 point on a share nine times in ten, but another choice of orbitals often changes a share by 10 to 60% of itself, and typically moves a centre by 0.1 eV, or by 0.3 for an early metal's d and 0.7 for a metal's p."}, "notes": ["Our DFT code projects the states on free atoms' orbitals, made orthogonal by Löwdin's method, and our own script averages over energy, so counts and shares are approximate.", "A shell's centre is the mean energy of the middle 80% of its filled states, over all its element's atoms, and its marks are the means around their 10% and 90% points. Its count includes its share of the bonds, so a formally empty shell has one too.", "Energies are from the valence-band top, and states are counted down to −12 eV, or −17 for K 3p, U 6d and S 3p. A shell may have gaps between its marks, so its centre is a mean and needn't be a level. Weight in a distant band can pull a mark far out, and the centre too.", "In reality the 5f states of U are much changed by spin–orbit coupling and by correlation, which are left out, so their figures are only a rough guide.", "The shares of the highest filled and the lowest empty state are means over any states that are degenerate with them. Those within 0.3 eV can differ, since a flatter band nearby can outweigh that state.", "The rest of the states lies in shells that aren't named, such as most elements' outer s, or in no orbital, as between the atoms. Most metals' empty p shells aren't projected on, so their neighbours' counts and shares take in part of that weight.", "The d shell of U is wide enough to take in part of the neighbours' states, so its weight in the filled states can be too high.", "The remaining notes are on the crystal's structure and ground state.", "A partly filled 5f shell has several states in r²SCAN, and a calculation can end in one that is up to 0.1 eV per atom above the lowest, with another gap and another ranking of the magnetic orders.", "The ground state's moments on uranium are the spins alone, without the orbital moments that spin–orbit coupling brings. The real moments on uranium, and their order, may be quite different, or they may vanish.", "r²SCAN puts the filled 5f levels of uranium too high and the empty ones too low, so the real gap may be much wider than r²SCAN's.", "With spin–orbit coupling a gap in r²SCAN is usually too narrow, so it needn't be nearer the real one than the gap without.", "r²SCAN can choose the wrong magnetic order, or give one to a crystal that really has none."], "caution": "The crystal's structure or ground state is in some doubt; see the notes after the results.", "values": {"filled_shells": {"K 3p": {"electrons_per_atom": 6.0, "centre_eV": -13.36, "lower_mark_eV": -13.6, "upper_mark_eV": -13.0}, "U 6d": {"electrons_per_atom": 2.6, "centre_eV": null, "lower_mark_eV": null, "upper_mark_eV": -1.8}, "U 5f": {"electrons_per_atom": 2.8, "centre_eV": -0.83, "lower_mark_eV": -2.1, "upper_mark_eV": 0.0}, "S 3p": {"electrons_per_atom": 5.0, "centre_eV": -1.83, "lower_mark_eV": -3.3, "upper_mark_eV": -0.8}}, "shares_within_0.3_eV_of_the_valence_band_top_percent": {"U 5f": 99, "S 3p": 1}, "shares_within_0.3_eV_of_the_conduction_band_bottom_percent": {"U 5f": 72, "S 3p": 23, "the rest": 6}, "shares_of_the_highest_filled_state_percent": {"U 5f": 99, "S 3p": 1}, "shares_of_the_lowest_empty_state_percent": {"U 5f": 72, "S 3p": 15, "the rest": 13}, "other_spins_edge_below_the_valence_band_top_eV": 0.58, "other_spins_edge_above_the_conduction_band_bottom_eV": 0.35, "top_and_bottom_have_opposite_spins": false}, "structure": {"cell": {"a": 6.729, "b": 11.659, "c": 7.631, "beta": 107.04}, "sites": [["K", "2a", 0, 0, 0], ["K", "4g", 0, 0.3305, 0], ["Mg", "4h", 0, 0.1664, 0.5], ["U", "2d", 0, 0.5, 0.5], ["S", "4i", 0.2355, 0, 0.6963], ["S", "8j", 0.2304, 0.3349, 0.6954]], "relaxed_in": "r²SCAN", "starting_structure": "a calculated one from the Alexandria database"}, "ground_state": {"method": "r²SCAN", "program": "our DFT code", "energy_above_hull_meV_per_atom": 4, "magnetic_order": "ferromagnetic", "kind_of_order_is_decided_in_this_method": false}, "notes_on_the_results": {"notes": ["Part of U 6d lies far down, among the s bands, which pull its lower mark down to −11.7 eV, and can pull its centre too, which comes out at −4.53 eV, so neither is given as a value.", "The highest energy at which K 3p holds most of the states is −13.20 eV, and the next band begins 0.70 eV above that.", "The remaining notes are on the crystal's structure and ground state.", "The magnetic order is undecided, since the lowest states are too close to rank with confidence."]}, "run_times": {"this_property": ["Our DFT code, r²SCAN single point with density of states (12 atoms, 100 k-points, 800-point k-mesh for the density of states, spin-polarised): 1.8 min on 16 vCPUs (Intel Xeon)."]}}